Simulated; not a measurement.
{"formula": "YBi15O24", "space_group": "Pm", "property": "effective masses", "method": {"name": "r²SCAN without spin–orbit coupling or phonons, as the bare bands' conductivity masses, averaged over each edge's carriers at 300 K", "program": "The DFT code and BoltzTraP2 26.3.1", "known_error": "We have no test on bands as narrow as its holes', whose masses depend strongly on the functional, and whose real carriers often hop as small polarons, while in our tests the electrons' masses of 12 semiconductors were 8% off HSE06's."}, "notes": ["A carrier's mass is the harmonic mean over directions.", "The distance to the next band is the least at one k-point, among the states within 0.1 eV of the edge.", "Spin–orbit coupling on its heavy atoms can change the masses markedly.", "The calculated cell is nearly 2 copies of a smaller one. That folds the bands, so the next band can be the same one, brought from another wavevector.", "The remaining notes are on the crystal's structure and ground state.", "The gap in r²SCAN is typically 20 to 30% too narrow, by our tests.", "With spin–orbit coupling a gap in r²SCAN is usually too narrow, so it needn't be nearer the real one than the gap without."], "caution": "The crystal's structure or ground state is in some doubt; see the notes after the results.", "structure": {"cell": {"a": 7.856, "b": 7.679, "c": 11.31, "beta": 91.13}, "sites": [["Y", "1a", -0.0014, 0, -0.0043], ["Bi", "1a", 0.0303, 0, 0.5055], ["Bi", "1a", 0.5288, 0, 0.0175], ["Bi", "1a", 0.5477, 0, 0.5073], ["Bi", "1b", 0.0481, 0.5, 0.5064], ["Bi", "1b", 0.0587, 0.5, 0.0184], ["Bi", "1b", 0.5334, 0.5, 0.5184], ["Bi", "1b", 0.5373, 0.5, 0.0153], ["Bi", "2c", 0.2705, 0.2498, 0.26], ["Bi", "2c", 0.2916, 0.252, 0.7618], ["Bi", "2c", 0.7745, 0.2451, 0.2566], ["Bi", "2c", 0.7902, 0.2476, 0.7599], ["O", "1a", 0.7703, 0, 0.0922], ["O", "1a", 0.7851, 0, 0.3375], ["O", "1a", 0.7918, 0, 0.588], ["O", "1a", 0.7922, 0, 0.8369], ["O", "1b", 0.2723, 0.5, 0.1852], ["O", "1b", 0.2927, 0.5, 0.4349], ["O", "1b", 0.2898, 0.5, 0.6863], ["O", "1b", 0.2943, 0.5, 0.9343], ["O", "2c", 0, 0.2768, 0.8866], ["O", "2c", 0.0953, 0.2031, 0.6308], ["O", "2c", 0.1033, 0.2015, 0.117], ["O", "2c", 0.4882, 0.2039, 0.1438], ["O", "2c", 0.4937, 0.1999, 0.6388], ["O", "2c", 0.602, 0.2973, 0.3948], ["O", "2c", 0.5997, 0.2996, 0.8903], ["O", "2c", 0.9969, 0.3002, 0.3742]], "relaxed_in": "r²SCAN", "starting_structure": "a calculated one from the Materials Project"}, "values": {"electron_mass_mₑ": 0.37, "electron_masses_by_direction_mₑ": {"along b": 0.33, "at 19° from [101]": 0.36, "along [10−1]": 0.42}, "electron_density_of_states_mass_mₑ": 0.36, "effective_density_of_conduction_states_at_300_K_per_cm3": 5.4e+18, "distance_to_the_next_conduction_band_eV": 0.49, "hole_mass_mₑ": 4.0, "hole_masses_by_direction_mₑ": {"along b": 3.2, "at 9° from c": 3.8, "at 9° from the normal to the bc plane": 5.6}, "hole_density_of_states_mass_mₑ": 4.3, "effective_density_of_valence_states_at_300_K_per_cm3": 2.2e+20, "distance_to_the_next_valence_band_eV": 0.02}, "ground_state": {"method": "r²SCAN", "program": "dft", "energy_above_hull_meV_per_atom": 34, "magnetic_order": "none"}, "notes_on_the_results": {"notes": ["The remaining notes are on the crystal's structure and ground state.", "The ground state's band edges weren't searched for again with spin–orbit coupling, so its gap with that may be too wide."]}, "run_times": {"this_property": ["r²SCAN single point with band energies, 6 runs (40 atoms, 18 k-points): from 36 s (bands at 30 k-points) to 3.3 min (bands at 320 k-points) on 16 vCPUs (AMD EPYC), summing to 13 min.", "BoltzTraP2, band interpolation and Boltzmann transport (40 atoms, 10 bands, 508 irreducible k-points): 17 s on 4 vCPUs (AMD EPYC).", "Together these used 3.5 vCPU-hours."]}}